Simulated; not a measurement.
{"formula": "TiTaVIr", "space_group": "Pmmm", "property": "electric field gradients and quadrupole couplings", "method": {"name": "r²SCAN", "program": "dft", "known_error": "These runs use the DFT code's usual PAW data, as the ground state did."}, "notes": ["The gradients are for atoms at rest. Vzz is the tensor's principal value of largest size. A coupling is the size of eQVzz/h, for the isotope's tabulated quadrupole moment Q (Stone, IAEA, INDC(NDS)-0833, 2021).", "Spin–orbit coupling is left out, which can move the gradients at and beside Ta and Ir. In our tests it moved some heavy elements' by next to nothing, and Bi's in Bi₂Se₃ by over half.", "The remaining notes are on the crystal's structure and ground state.", "r²SCAN can give a metal moments that are too large, or that the real one lacks, and can choose the wrong order."], "caution": "Some of these results are doubtful; see the notes after them.", "structure": {"cell": {"a": 3.083, "b": 4.348, "c": 4.553}, "sites": [["Ti", "1a", 0, 0, 0], ["Ta", "1g", 0, 0.5, 0.5], ["V", "1d", 0.5, 0, 0.5], ["Ir", "1f", 0.5, 0.5, 0]], "relaxed_in": "r²SCAN", "starting_structure": "a calculated one from the Alexandria database"}, "values": {"sites": {"Ti": {"Vzz_1e21_V_per_m2": 0.85, "asymmetry": 0.57, "isotope": "49Ti", "quadrupole_coupling_size_MHz": 5.06, "highest_NQR_line_MHz": 1.05}, "Ta": {"Vzz_1e21_V_per_m2": 10.6, "asymmetry": 0.03, "isotope": "181Ta", "quadrupole_coupling_size_MHz": 816, "highest_NQR_line_MHz": 175}, "V": {"Vzz_1e21_V_per_m2": -3.74, "asymmetry": 0.58, "isotope": "51V", "quadrupole_coupling_size_MHz": 4.7, "highest_NQR_line_MHz": 0.971}, "Ir": {"Vzz_1e21_V_per_m2": 29.9, "asymmetry": 0.41, "Vzz_axis": "along a", "isotope": "191Ir", "quadrupole_coupling_size_MHz": 589, "highest_NQR_line_MHz": 303}}}, "ground_state": {"method": "r²SCAN", "program": "dft", "energy_above_hull_meV_per_atom": 81, "magnetic_order": "antiferromagnetic"}, "notes_on_the_results": {"notes": ["By Löwdin's projections in the DFT code, Ir's d orbitals hold 7.89 electrons, and dxy + dx²−y² − (dxz + dyz)/2 − dz² is +0.05, with z along the axis of Vzz. These counts move charge from anions to cations, so they compare only between sites with like neighbours, and to about 0.03 electron. A positive imbalance makes Vzz more positive, but uneven p orbitals, which aren't counted, often outweigh it.", "The gradient at Ir is less sure than the known error says.", "At Ti, Ta and V, a coarser mesh of k-points may change the gradient by up to a quarter, or by 0.04 × 10²¹ V/m² where it is small.", "The gradients are those of the magnetic state, whose order, uneven filling of the orbitals or slight distortion can give a site a gradient or an asymmetry that the structure's symmetry forbids. Where it makes a site's atoms differ, the largest is given. Vzz runs from −0.51 to +0.85 at Ti. An NQR line leaves out the hyperfine field of that order, which would split it."]}, "run_times": {"this_property": ["r²SCAN single point with electric field gradients (16 atoms, 792 k-points, spin-polarised): 2.6 min on 16 vCPUs (Intel Xeon).", "r²SCAN single point with electric field gradients on a coarser k-mesh as a check (16 atoms, 336 k-points, spin-polarised): 1.9 min on 16 vCPUs (Intel Xeon).", "r²SCAN single point (16 atoms, 864 k-points, spin-polarised): 2.8 min on 16 vCPUs (Intel Xeon).", "Together these used 1.9 vCPU-hours."]}}